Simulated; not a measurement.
{"title": "Selective deposition: RuO₄ [ruthenium tetroxide] on a layer of the inhibitor Et₂S [diethyl sulfide] on bare Ru(0001)", "layer": {"each_molecule_binds_by": "Et₂S → C₂H₅S* + C₂H₅*", "molecules_in_the_full_cell": 4, "molecules_per_nm2": 2.5, "note": "The layer is taken as given here, whether or not it would form and last at a process's temperature."}, "notation": "A star marks what is bound to the surface, and an inhibitor's group is written as its formula in square brackets.", "series": [{"series": "Selective deposition: RuO₄ [ruthenium tetroxide] on a layer of Et₂S [diethyl sulfide] on each surface", "what_changes": "the surface"}, {"series": "Selective deposition: each precursor on a layer of Et₂S [diethyl sulfide] on bare Ru(0001)", "what_changes": "the precursor"}, {"series": "Selective deposition: RuO₄ [ruthenium tetroxide] on a layer of each inhibitor on bare Ru(0001)", "what_changes": "the inhibitor"}], "method": {"slab": "The slab was cut from the bulk crystal, with 4 atomic layers. The lowest 2 are held at the bulk's places. Its pattern was then repeated in a wider cell. Learned potentials proposed the layer's packing. For this record DFT relaxed all but the 50 held atoms of the slab's 160 (Ru₁₀₀C₁₆H₄₀S₄), in a periodic cell of 13.49 by 13.49 Å at 120° (1.57 nm²) that is 25 Å high. Those atoms and that height are the full layer's.", "dft": "Plane-wave PAW DFT, with a cutoff of 540 eV (around which the plane waves fade out), a 2×2 mesh of k-points shifted from Γ by 0.5 and 0.5 of a step, Gaussian smearing of 0.2 eV and a dipole correction. Each gas is one molecule in a box, at the same cutoff. Structures were converged on r²SCAN+rVV10's own forces, to 0.05 eV/Å, or at worst 0.1, unless a doubt says otherwise, by our optimiser, in which a learned potential only chooses the next point. Each energy is then a single point with a search for lower electronic states, magnetic ones included. The values in optB88-vdW and rev-vdW-DF2 are such single points on r²SCAN+rVV10's structures, and not those methods' own minima or saddles.", "search": "The structures were proposed by the potential PET-MAD (PET-MAD-S 1.6, learned from r²SCAN without spin), with D3(BJ) added. For binding, the whole precursor was dropped on the layer from up to 32 starts, and the lowest were briefly annealed with the layer. A reaction's own start counts as bound too, unless the potential's way in to it has a hump that would hinder it. A lower start behind such a hump is noted, or listed as a reaction if it binds by over 1.8 eV. Each search's energies count from the lowest, in DFT, of a few forms of the layer alone, among them any lower one that it had itself made. These reactions were searched, unless a note says otherwise: the sort that is fastest on the clean face and up to two others, at the roomiest places that the layer leaves, and the likeliest of a few sorts of attack on the inhibitor. For each, the precursor was lowered into the layer from up to 32 starts, held with its bonds half made, and annealed. The lowest structures were climbed to saddles, or scanned along those bonds. Where the top was low, the precursor was also drawn back out by stages, to look for a higher point on its way in. DFT then converged the best path's top and its products, but didn't follow the path between them. A saddle has a negative curvature in DFT along the reacting bonds, and may have soft unstable motions besides. Where none was reached, the top is a structure that springs held, without the springs' energy, which can lie above or below the true saddle. Where the way in has a top too, the values are for the one whose free energy at 500 K is estimated to be higher, and each rate takes whichever is higher by its own method and temperature. A second learned potential also annealed some of the best structures, and its structure is used where DFT found that clearly lower. A lower pose or path, or another reaction altogether, may exist.", "warnings": "The optimiser's points go through the program's interface for dynamics, which can warn of a trajectory's energy whenever the search jumps to an unrelated structure. A real change of electronic state at a given structure shows against its single point, and is then listed as a doubt.", "states": "All of these are r²SCAN+rVV10's, unless a key names another method. An atom's number is its place in the cell, and a bonded neighbour is any atom within about 1.3 times the sum of the covalent radii, which at a saddle can be a mere contact. Energies count from the surface before the step, with any arriving gas far away. Atoms' moments are Hirshfeld's. The dipole is the whole cell's, and is positive where its positive end is on top. The room above a site is the mean distance to the inhibitors' nearest heavy atom from points 1.5, 3 and 4.5 Å above it, each counted up to 6 Å. Positions are those of the precursor and the atoms that hold it, with the vacuum along +z.", "rates": "Rates are by transition-state theory, from each named method's energies on r²SCAN+rVV10's structures, with a value for each temperature. The spread is the range of the methods' logarithms. rev-vdW-DF2 and optB88-vdW are close kin, so their agreement shows little. Gases are ideal, with their translation, rigid rotation, symmetry number and spin. Vibrations from the clean face are r²SCAN+rVV10's harmonic ones for the same sort of state without the inhibitor, so they leave out any entropy that crowding takes. Estimated vibrations come from a rule of ours, which turns a gas's rigid motions into soft vibrations and is fitted to calculated ones, so their prefactors are only typical ones. On 919 calculated states, most of them outside that fit, it misses the free energy's thermal part by 12% on average (about 13-fold in a rate at 280 °C), and by far more with bulky ligands, so it's shifted to match a like calculated state where there is one. Every site is taken to cover 0.2 nm², to match the calculated one, to ignore its neighbours and to trap each molecule that strikes it while it's empty. Desorption follows from that by detailed balance. “At once” marks a constant over kT/h, about 10¹³ s⁻¹, where this theory fails and no spread is given. A reaction's rate is how fast an unreacted site is converted for good, if that were its only reaction. A product can fall back until its by-product leaves, or until a further step uses it up, which is assumed to take a second. Only the time that a site spends unreacted is counted, so a rate can exceed that step's. A reaction with no barrier, whose product lies below the bound molecule, is taken straight from the gas, with no wait as that molecule, so its rate is an upper limit. The rate includes the wait for a molecule, so it can't exceed the collisions, and methods that all reach that limit may still differ on the barrier. Tunnelling, other conformers and a weakly bound molecule's free gliding are left out, so the spread isn't the whole error. These are single steps on an ideal face, and not rates of growth."}, "known_errors": ["This method's transition states missed our check against measurements: r²SCAN+rVV10 put 18 of 19, mostly of small molecules on silicon and metals, lower against the gas than experiments do, and was off by 0.38 eV on average (76% of their mean size, or 3.7 decades in a rate at 250 °C), and rev-vdW-DF2 by 0.30 eV (59%). A second check judged r²SCAN+rVV10's mean errors by pass marks that we fixed beforehand. Its measurements are mostly of small molecules, and its desorptions mostly of weakly bound ones, near 200 K. The 55 free-energy barriers to desorption from metals were 22% off, mostly too high, which passes, but is no better than guessing one value for all (rev-vdW-DF2 was 30% off, mostly too low, and misses). Without Au and Ag r²SCAN+rVV10's error is 32%, which would miss. The 31 on bare oxides and graphite were 18% off, which passes (rev-vdW-DF2 was 29% off, and misses). The 20 prefactors of desorption were 1.5 decades off, mostly too high, which only just passes, but is no better than guessing one value for all. The 16 free-energy barriers to a first reaction on metals were 26% off, mostly too low, which misses (rev-vdW-DF2 was 26% off, mostly too low, and misses). The 14 free-energy barriers to a layer's decomposition on metals were 51% off, mostly too high, which misses, and is no better than guessing one value for all (rev-vdW-DF2 was 50% off, and misses). The worst was four times too high, in a perfect layer that left its fragments no free site, and 3 more layers gave no value. The 10 chances that a precursor reacts at a collision were 4.2 decades off, too high in 8, which misses, and is no better than guessing one value for all (rev-vdW-DF2 was 4.0 decades off, too high in 8, and misses). About half of those references are our estimates from the dose that saturates a face, whereas the calculation is for its best site. The 12 chances that H₂ or CH₄ reacts at a collision with a metal were 1.6 decades off, too high in 12, which passes (rev-vdW-DF2 was 1.0 decades off, too high in 10, and passes). The 43 full layers' densities were 27% off, which misses. On metals the outcome was right for 42 of 43 molecules that react on heating, and 18 of 27 that leave whole, which misses. Another 5 of its slowest cases hadn't ended. No rate was checked for a precursor of Mo, Ru or Hf, on a native oxide, or for any precursor on a layer.", "The layer is one packing in a small periodic cell, on an ideal slab, and a missing molecule repeats in every cell. A real layer has a range of gaps, and boundaries and dirt, and can spread aside to make room. A co-reactant can also change it, as by hydrolysing a silane's remaining ligands. So these numbers don't say whether a real film grows. No barrier in a layer has been checked against a measurement.", "Forty cases on layers were searched again, from another seed and with twice the effort. In r²SCAN+rVV10, 76 bound states moved by 0.06 eV on average (5% of the binding), and three were lower by 0.2 to 0.9 eV. 126 reactions' tops moved by 0.15 eV (13% of their mean distance from the gas's level): 12 were lower by 0.2 to 1.3 eV, and 14 higher by 0.2 to 1.0. So the fastest rate at 250 °C moved over a hundredfold on 17 of 75 faces. Both searches share their potentials and their rules for sites, and can miss the same path.", "Outside the rates, energies are electronic ones, extrapolated to no smearing, with no zero-point, thermal or entropy terms and no spin–orbit coupling. They hold for this slab and coverage, and the slab's size wasn't varied for this case.", "These are calculated steps on ideal slabs, and no forecast of whether or where a film grows, even where the methods agree. A rule that we built on such steps called 22 of 50 published cases of selective deposition rightly (44%), where always saying “no selectivity” gets 25."], "on_the_full_layer": {"the_layer_alone": {"room_above_the_roomiest_site_Å": 2.8, "work_function_eV": 2.96, "dipole_e_Å": 1.89}, "not_searched": ["No further reaction was searched, since in the learned potential the precursor reacts freely with the face itself."], "notes_on_the_results": {"doubts": ["No reaction with lasting products was found, which doesn't show that there is none."]}}, "on_the_layer_with_one_molecule_missing": {"the_layer_alone": {"room_above_the_roomiest_site_Å": 4.0, "work_function_eV": 3.26, "dipole_e_Å": 1.64}, "binding": {"doubts": ["Some of these results are doubtful; see the notes after them."], "value": {"quantity": "adsorption energy of the whole precursor, which is negative where it binds", "eV": {"r²SCAN+rVV10": -4.64, "optB88-vdW": -4.24, "rev-vdW-DF2": -4.07}, "agreement": "The slab's 3 methods with dispersion agree on the sign, and span 0.57 eV, or 12% of r²SCAN+rVV10's value."}, "held_by": "bonding of its O to the face's Ru and bonding of its Ru to the face's Ru", "shortest_distances_Å": {"its O to the face's Ru": 1.94}, "height_of_its_Ru_above_the_undisturbed_layer's_highest_heavy_atom_Å": -1.5, "bader_charge_of_the_bound_molecule_e": -1.53, "notes_on_the_results": {"doubts": ["The relaxation of the bound precursor stopped short, with a largest force of 0.15 eV/Å, so its energy is too high."]}}, "reactions": [{"sort": "scission of its Ru–O bond", "equation": "RuO₄ → RuO₃* + O*"}, {"sort": "the reaction of a pose as DFT relaxed it", "equation": "RuO₄ → its products* (Ru–O parted)", "outcome": "A pose that the learned potential had reached from the gas, with springs keeping the precursor whole, reacted as DFT relaxed it. No barrier before that pose was searched for.", "values": [{"quantity": "reaction energy with all the products on the surface, from the layer and the gas apart", "eV": {"r²SCAN+rVV10": -6.01, "optB88-vdW": -5.41, "rev-vdW-DF2": -5.3}, "agreement": "The slab's 3 methods with dispersion agree on the sign, and span 0.71 eV, or 12% of r²SCAN+rVV10's value."}], "states": [{"state": "the products on the surface", "energy_eV": -6.01, "height_of_its_Ru_above_the_undisturbed_layer's_highest_heavy_atom_Å": -1.9, "bonded_neighbours_Å": {"Ru146": "O150 1.70, O149 1.83, O147 1.84, Ru94 2.59, Ru90 2.63, Ru89 2.89"}, "bader_charges_e": {"Ru146": 1.43}, "work_function_eV": 3.68, "dipole_e_Å": 1.27}], "positions_Å": {"the products on the surface": "Ru81 -2.79 3.10 12.34; Ru85 0.02 3.07 12.41; Ru89 1.39 5.45 12.38; Ru90 -1.38 5.53 12.38; Ru94 -0.01 7.88 12.41; Ru146 -0.22 6.45 14.56; O147 0.44 8.14 14.31; O148 -1.45 3.93 13.53; O149 1.23 5.35 14.36; O150 -1.48 6.15 15.67"}}], "not_searched": ["No further reaction was searched, since in the learned potential the precursor reacts freely with the face itself."], "note_on_the_rates": "The bound precursor hardly leaves at these temperatures, so its metal is taken up however slowly it then reacts.", "rates": {"celsius": [150, 250, 350], "gas_pressure_Pa": 10, "log10_collisions_with_a_site_per_second": [4.3, 4.3, 4.2], "the_whole_molecule": {"vibrations": "estimated", "entropy_of_adsorption_J_per_mol_K_at_250_C_and_1_bar": -185, "desorption": {"log10_prefactor_per_second_at_250_C": 17.7, "arrhenius_activation_energy_eV_at_250_C": {"r²SCAN+rVV10": 4.63, "rev-vdW-DF2": 4.05, "optB88-vdW": 4.22}, "log10_rate_constant_per_second": {"r²SCAN+rVV10": [-37.4, -26.8, -19.7], "rev-vdW-DF2": [-30.6, -21.3, -15.1], "optB88-vdW": [-32.6, -23.0, -16.5], "spread": [6.8, 5.5, 4.6]}}, "log10_share_of_sites_taken_if_it_did_not_react": {"r²SCAN+rVV10": [0.0, 0.0, 0.0], "rev-vdW-DF2": [0.0, 0.0, 0.0], "optB88-vdW": [0.0, 0.0, 0.0], "spread": [0.0, 0.0, 0.0]}}, "reactions": [{"equation": "RuO₄ → RuO₃* + O*"}, {"equation": "RuO₄ → its products* (Ru–O parted)", "note": "No barrier was found on the path to its product, so its rate is an upper limit.", "vibrations": "estimated", "log10_chance_that_a_colliding_molecule_reacts_before_it_leaves": {"r²SCAN+rVV10": [0.0, 0.0, 0.0], "rev-vdW-DF2": [0.0, 0.0, 0.0], "optB88-vdW": [0.0, 0.0, 0.0], "spread": [0.0, 0.0, 0.0]}, "log10_rate_per_site_per_second_if_it_were_the_only_reaction": {"r²SCAN+rVV10": [4.3, 4.3, 4.2], "rev-vdW-DF2": [4.3, 4.3, 4.2], "optB88-vdW": [4.3, 4.3, 4.2], "spread": [0.0, 0.0, 0.0]}}]}}, "run_times": ["annealing of the layer with the learned potential PET-MAD and D3(BJ), 2 runs (145 to 160 atoms): 770 to 783 s each on 16 vCPUs (Intel Xeon).", "search for the precursor's poses on the layer with the learned potential PET-MAD and D3(BJ), 2 runs (150 to 165 atoms): 784 to 1,150 s each on 16 vCPUs (AMD EPYC, Intel Xeon).", "search for the precursor's reaction in the layer with the learned potential PET-MAD and D3(BJ), 2 runs (150 to 165 atoms): 2,518 to 2,691 s each on 16 vCPUs (AMD EPYC, Intel Xeon).", "r²SCAN+rVV10 relaxation of a molecule in the DFT code, with the learned potential PET-MAD choosing the steps (5 atoms): 27 s on 8 vCPUs (AMD EPYC).", "r²SCAN+rVV10 single point of a molecule in the DFT code, with a search for lower electronic states (5 atoms): 35 s on 8 vCPUs (AMD EPYC).", "r²SCAN+rVV10 relaxation, with the learned potential PET-MAD choosing the steps, 13 runs (145 to 165 atoms): 85 to 2,703 s each on 16 vCPUs (AMD EPYC, Intel Xeon).", "anneals by molecular dynamics, and relaxations with a learned potential, and not DFT, 4 runs (150 to 165 atoms): 188 to 255 s each on one shared H100.", "r²SCAN+rVV10 single point, with a search for lower electronic states, 8 runs (145 to 165 atoms): 1,606 to 3,932 s each on 16 vCPUs (AMD EPYC, Intel Xeon).", "a run of the DFT code that needed more memory (165 atoms): 1,271 s on 16 vCPUs (AMD EPYC).", "r²SCAN+rVV10 single point, with a search for lower electronic states (165 atoms): 1,582 s on 32 vCPUs (AMD EPYC).", "r²SCAN+rVV10 search for a saddle in the DFT code, with the learned potential PET-MAD choosing the steps, 4 runs (150 to 165 atoms): 1,280 to 3,690 s each on 16 vCPUs (AMD EPYC, Intel Xeon).", "rev-vdW-DF2 single point, with a search for lower electronic states, 6 runs (145 to 165 atoms): 561 to 2,869 s each on 16 vCPUs (AMD EPYC, Intel Xeon).", "optB88-vdW single point, with a search for lower electronic states, 6 runs (145 to 165 atoms): 650 to 2,299 s each on 16 vCPUs (AMD EPYC, Intel Xeon).", "rev-vdW-DF2 single point of a molecule in the DFT code, with a search for lower electronic states (5 atoms): 14 s on 8 vCPUs (AMD EPYC).", "optB88-vdW single point of a molecule in the DFT code, with a search for lower electronic states (5 atoms): 13 s on 8 vCPUs (AMD EPYC).", "rev-vdW-DF2 single point, with a search for lower electronic states, 3 runs (150 to 165 atoms): 548 to 1,298 s each on 32 vCPUs (AMD EPYC, Intel Xeon).", "optB88-vdW single point, with a search for lower electronic states, 3 runs (150 to 165 atoms): 300 to 390 s each on 32 vCPUs (AMD EPYC)."]}